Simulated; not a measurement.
{"title": "On α-cristobalite SiO₂(101) with 4.9 F per nm², one Si atom takes 1 I in exchange for the surface's halide", "sort": "ligand exchange", "process": "A model of a step in thermal atomic layer etching. Materials and reagents are varied systematically, so this pair needn't be a known or workable etch.", "surface": "α-cristobalite SiO₂(101) with 4.9 F per nm². The reacting atom is one of the top Si atoms, chosen for its bonds to F. It starts with 3 O and 1 F as neighbours, of which 1 F is terminal.", "notation": "Each energy is that of its equation's right side less the left, so it's negative where energy is released. What isn't in square brackets is a gas.", "series": [{"series": "On fluorides and fluorinated surfaces, a metal atom takes 1 I in exchange for the surface's halide", "what_changes": "the surface", "here": "α-cristobalite SiO₂(101) with 4.9 F per nm²"}, {"series": "On α-cristobalite SiO₂(101) with 4.9 F per nm², one Si atom takes 1 of an anionic ligand in exchange for the surface's halide", "what_changes": "the ligand", "here": "I"}], "method": {"slab": "The slab was cut from the bulk crystal, with two sheets of tetrahedra. Its lowest layers are held at the bulk's places, and their cut bonds are capped with H. Its top was annealed with the learned potential PET-MAD-S 1.6, and r²SCAN+rVV10 then chose among several forms. For this record DFT relaxed all but the 40 held atoms of the slab's 104 (Si₃₂H₈O₅₆F₈), in a periodic cell of 12.86 by 12.86 Å at 99° (1.63 nm²) that is 27.5 Å high.", "dft": "Plane-wave PAW DFT in our DFT code, with a cutoff of 570 eV (around which the plane waves fade out), the Γ point alone, Gaussian smearing of 0.02 eV and a dipole correction. Each gas is one molecule in a box, at the same cutoff. Structures were converged on r²SCAN+rVV10's own forces, to 0.03 eV/Å unless a doubt says otherwise, by our optimiser, in which a learned potential only chooses the next point. Each energy is then a single point with a search for lower electronic states, magnetic ones included. The values in HSE06-D3(BJ), rev-vdW-DF2, RPBE and ωB97M-V are such single points on r²SCAN+rVV10's structures, and not those methods' own minima or saddles. RPBE has no dispersion term, so can put a state that dispersion binds, as it does a large adsorbed molecule, far too high.", "search": "Each changed surface was searched with the potential PET-MAD-S 1.6, learned from r²SCAN without spin, with D3(BJ) added, in 144 relaxations from random starts, short hot dynamics, ligands placed anew and hops of anions. Only forms in which every ligand is whole and bonded to the reacting atom, and no other metal atom has moved by over 1.6 Å, were counted. Molecules' shapes and spins were searched with the learned potential OrbMol-v2. DFT relaxed the lowest one or few of each, and its own lowest is given. A lower form may exist."}, "known_errors": ["This sort missed our check against the temperatures at which chlorosilanes and TiCl₄ begin to etch fluoride powders, which tests only an order. Over 17 cases, the energy of an atom's whole removal from one flat face in r²SCAN+rVV10 put 28 of 38 like pairs (74%) in the measured order, where the mark was 75% and chance gives 50%. Those cases rest on seven slabs, and no other ligand or sort of surface was tested.", "A search with twice the effort and another seed led DFT to a form of one of the changed surfaces over 0.1 eV lower in 11 of 46 repeated cases (by up to 1.33 eV). Those repeats were made without any deeper search. On halides, slabs with 1.5 to 2.1 times the atoms changed 12 cases' energies by 0.076 eV on average (2.1% of their mean size), and by at most 0.22. VASP, on the same structures and where it found the same total moments, changed 26 cases' energies by 0.035 eV on average (1.3% of their mean size), and by at most 0.18. A finer k-mesh changed 24 cases' energies by 0.007 eV on average (0.2% of their mean size), and by at most 0.08.", "With two or more ligands on the atom, one search alone can miss a far lower form. ", "Molecules and crystals passed our check of the changes between like cases, against measured or tabulated enthalpies, which include the vibrations that these energies lack. r²SCAN+rVV10's mean errors, with their shares of the enthalpies' mean size, were 0.17 eV (5%) for 19 sublimations of halides, 0.10 eV (9%) for 13 gaseous dimers and adducts, 0.31 eV (33%) for 9 gas reactions that each exchange two to four F for Cl (half of it from InF₃ alone) and 0.33 eV (35%) for 4 reactions that form gaseous acetylacetonates. In the first two groups its values mostly lie above the enthalpies. On r²SCAN+rVV10's structures the four shares were 4, 8, 50 and 52% in HSE06-D3(BJ); 11, 10, 39 and 46% in rev-vdW-DF2; 43, 42, 41 and 53% in RPBE; 4, 5, 35 and 24% in ωB97M-V.", "Energies are electronic ones, extrapolated to no smearing, with no zero-point, thermal or entropy terms and no spin–orbit coupling. They hold for this slab and coverage, and the slab's size wasn't varied for this case.", "These are differences between minima. No barrier was calculated, nor any decomposition of the ligands, and each gas is the one written molecule, though some would condense or form larger ones."], "values": [{"quantity": "energy to take up the last ligand from its acid", "definition": "[the starting surface] + HI → [the surface with 1 I on its Si atom and 1 F fewer] + HF", "eV": {"r²SCAN+rVV10": 0.76, "HSE06-D3(BJ)": 0.53, "rev-vdW-DF2": 0.68, "RPBE": 0.76, "ωB97M-V": 0.71}, "agreement": "The 4 methods with dispersion agree on the sign, and span 0.23 eV, or 30% of r²SCAN+rVV10's value. RPBE, without dispersion, has the same sign as r²SCAN+rVV10."}, {"quantity": "energy to take up the last ligand from another reagent", "definition": "[the starting surface] + SiI₄ → [the surface with 1 I on its Si atom and 1 F fewer] + SiFI₃", "eV": {"r²SCAN+rVV10": 0.18, "HSE06-D3(BJ)": 0.16, "rev-vdW-DF2": 0.18, "RPBE": 0.28, "ωB97M-V": 0.13}, "agreement": "The 4 methods with dispersion agree on the sign, and span 0.05 eV, or 28% of r²SCAN+rVV10's value. RPBE, without dispersion, has the same sign as r²SCAN+rVV10."}], "states": {"about": "All of these are r²SCAN+rVV10's, unless a key names another method. An atom's number is its place in the cell, and a bonded neighbour is any atom within about 1.3 times the sum of the covalent radii. A slab's gap and edges are those of the whole thin slab at its k-points, surface states and underside included, so they aren't the material's own. The dipole is the whole cell's, and is positive where its positive end is on top. Numbers differ from state to state. Positions are those of the reacting atom, its ligands and their bonded neighbours, or of the atoms around a vacancy, with the vacuum along +z.", "each": [{"state": "the starting surface", "formula": "Si₃₂H₈O₅₆F₈", "bonded_neighbours_Å": {"Si82": "F102 1.57, O86 1.61, O80 1.61, O58 1.62"}, "bonds_that_tie_it_to_the_surface_Å": {"Si82": [1.61, 1.61, 1.62]}, "bader_charges_e": {"Si82": 3.37}, "gap_eV": {"r²SCAN+rVV10": 7.07, "HSE06-D3(BJ)": 8.23}, "band_edges_from_the_vacuum_eV": {"r²SCAN+rVV10": {"highest_filled": -9.39, "lowest_empty": -2.32}, "HSE06-D3(BJ)": {"highest_filled": -10.29, "lowest_empty": -2.06}}, "dipole_e_Å": -1.07, "positions_Å": "O58 3.66 1.54 11.73; O80 2.19 3.58 12.39; Si82 3.50 2.74 12.79; O86 4.80 3.69 12.83; F102 3.30 2.15 14.23"}, {"state": "the surface with 1 I on its Si atom and 1 F fewer", "formula": "Si₃₂H₈O₅₆IF₇", "bonded_neighbours_Å": {"Si82": "O86 1.61, O80 1.62, O58 1.62, I104 2.40"}, "bonds_that_tie_it_to_the_surface_Å": {"Si82": [1.61, 1.62, 1.62]}, "ligands'_bonds_to_metal_atoms_Å": ["I: I104–Si82 2.40"], "rise_from_its_starting_place_Å": 0.03, "bader_charges_e": {"Si82": 3.16, "I104": -0.6}, "gap_eV": {"r²SCAN+rVV10": 5.42, "HSE06-D3(BJ)": 6.15}, "band_edges_from_the_vacuum_eV": {"r²SCAN+rVV10": {"highest_filled": -7.58, "lowest_empty": -2.16}, "HSE06-D3(BJ)": {"highest_filled": -8.06, "lowest_empty": -1.9}}, "dipole_e_Å": -0.93, "positions_Å": "O58 3.69 1.58 11.72; O80 2.23 3.63 12.38; Si82 3.51 2.76 12.83; O86 4.81 3.71 12.85; I104 3.18 1.83 15.02"}, {"state": "HI", "formula": "HI", "bonded_neighbours_Å": {"H1": "I2 1.61"}, "bader_charges_e": {"H1": -0.06, "I2": 0.06}}, {"state": "HF", "formula": "HF", "bonded_neighbours_Å": {"H1": "F2 0.92"}, "bader_charges_e": {"H1": 0.72, "F2": -0.72}}, {"state": "SiI₄", "formula": "SiI₄", "bonded_neighbours_Å": {"Si1": "I5 2.44, I3 2.44, I2 2.44, I4 2.44"}, "bader_charges_e": {"Si1": 2.04, "I5": -0.51}}, {"state": "SiFI₃", "formula": "SiI₃F", "bonded_neighbours_Å": {"Si1": "F2 1.58, I5 2.42, I3 2.42, I4 2.42"}, "bader_charges_e": {"Si1": 2.5, "F2": -0.87, "I5": -0.54}}]}, "run_times": ["r²SCAN+rVV10 relaxation in our DFT code, with the learned potential PET-MAD choosing the steps, 2 runs (104 atoms): 38 to 58 s each on 16 vCPUs (AMD EPYC, Intel Xeon).", "r²SCAN+rVV10 single point in our DFT code, with a search for lower electronic states, 2 runs (104 atoms): 71 to 169 s each on 16 vCPUs (AMD EPYC, Intel Xeon).", "search for low forms with the learned potential PET-MAD and D3(BJ) (104 atoms): 2,280 s on 32 vCPUs (AMD EPYC).", "rev-vdW-DF2 single point in our DFT code, with a search for lower electronic states, 2 runs (104 atoms): 32 to 232 s each on 16 vCPUs (AMD EPYC, Intel Xeon).", "RPBE single point in our DFT code, with a search for lower electronic states, 2 runs (104 atoms): 24 to 46 s each on 16 vCPUs (AMD EPYC, Intel Xeon).", "HSE06-D3(BJ) single point in our DFT code, with a search for lower electronic states, 2 runs (104 atoms): 127 to 589 s each on 16 vCPUs (AMD EPYC, Intel Xeon).", "ωB97M-V single point in our DFT code, with a search for lower electronic states, 2 runs (104 atoms): 360 to 449 s each on 16 vCPUs (AMD EPYC).", "search for low forms with the learned potential PET-MAD and D3(BJ) (104 atoms): 780 s on 16 vCPUs (Intel Xeon).", "search for a molecule's low forms with the learned potential OrbMol-v2, 4 runs (2 to 5 atoms): 9 to 16 s each on 8 vCPUs (AMD EPYC).", "r²SCAN+rVV10 relaxation of a molecule in our DFT code, with the learned potential OrbMol-v2 choosing the steps, 4 runs (2 to 5 atoms): 12 to 18 s each on 16 vCPUs (AMD EPYC).", "r²SCAN+rVV10 single point of a molecule in our DFT code, with a search for lower electronic states, 4 runs (2 to 5 atoms): 32 to 56 s each on 8 vCPUs (AMD EPYC).", "rev-vdW-DF2 single point of a molecule in our DFT code, with a search for lower electronic states, 4 runs (2 to 5 atoms): 18 to 25 s each on 8 vCPUs (AMD EPYC).", "RPBE single point of a molecule in our DFT code, with a search for lower electronic states, 4 runs (2 to 5 atoms): 9 to 13 s each on 8 vCPUs (AMD EPYC).", "HSE06-D3(BJ) single point of a molecule in our DFT code, with a search for lower electronic states, 2 runs (2 atoms): 19 to 23 s each on 8 vCPUs (AMD EPYC).", "ωB97M-V single point of a molecule in our DFT code, with a search for lower electronic states, 2 runs (2 atoms): 66 to 90 s each on 8 vCPUs (AMD EPYC).", "HSE06-D3(BJ) single point of a molecule in our DFT code, with a search for lower electronic states, 2 runs (5 atoms): 11 to 17 s each on one H200.", "ωB97M-V single point of a molecule in our DFT code, with a search for lower electronic states, 2 runs (5 atoms): 18 to 20 s each on one H200."]}